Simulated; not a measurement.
{"formula": "NiAuF5", "space_group": "C2/c", "property": "magnetic ordering temperature, exchange couplings and magnons", "method": {"name": "r²SCAN+U (U = 2.4 eV on Ni) fit to collinear orders' energies, with a classical Monte Carlo", "program": "The DFT code and UppASD 6.0.2", "known_error": "On oxides and fluorides with a U it was mostly too low, and came within a quarter of the measured ordering temperature for 7 of 9 in our first test but only 1 of 11 in a second, where it gave 0.1 to 2 times the measured one, and it was far too high for a ferromagnetic iodide."}, "notes": ["The couplings are from the energies of collinear orders, with the relaxed crystal held. 16 runs were made, in cells of up to 28 atoms. The k-meshes have 30 to 60 points.", "The magnons are from linear spin-wave theory without anisotropy.", "The Curie–Weiss temperature is much rougher than an ordering temperature, and can have the wrong sign where couplings compete.", "A coupling's neighbours are the number of such pairs that an atom of its first site has, on average.", "With the same couplings, quantum spins S would have mean-field and Curie–Weiss temperatures (S + 1)/S times as large as these classical ones.", "With a U the couplings and magnons may still be too strong. Classical spins order too low, which can hide that in the temperature.", "The values leave out spin–orbit coupling.", "The remaining notes are on the crystal's structure and ground state.", "In our tests on five chlorides and bromides, the gap in r²SCAN with a U was up to 1.5 eV too narrow. We have tested no fluoride, whose gap may be several eV too narrow.", "r²SCAN+U can choose the wrong magnetic order, or give one to a crystal that really has none."], "caution": "Some of these results are doubtful; see the notes after them.", "values": {"neel_temperature_K": 13, "mean_field_temperature_K": 20, "curie_weiss_temperature_K": -20, "model_keeps_the_order": true, "magnon_bandwidth_meV": 5.1, "fastest_magnon_speed_km_per_s": 2.9, "slowest_magnon_speed_km_per_s": 1.2, "mean_spins_with_what_they_induce_μB": {"Ni": 2.0}, "chief_couplings": [{"pair": "Ni–Ni", "distance_Å": 3.59, "neighbours": 2, "spins": "opposed", "J_meV": -1.49}, {"pair": "Ni–Ni", "distance_Å": 6.1, "neighbours": 4, "spins": "opposed", "J_meV": -0.51}, {"pair": "Ni–Ni", "distance_Å": 6.73, "neighbours": 2, "spins": "opposed", "J_meV": -0.04}]}, "structure": {"cell": {"a": 6.108, "b": 8.353, "c": 7.173, "beta": 96.43}, "sites": [["Ni", "4a", 0, 0, 0], ["Au", "4e", 0, 0.3702, 0.25], ["F", "4e", 0, 0.8987, 0.25], ["F", "8f", 0.1325, 0.1896, 0.3874], ["F", "8f", 0.1648, 0.4626, 0.9006]], "relaxed_in": "r²SCAN+U (U = 2.4 eV on Ni)", "starting_structure": "a calculated one from the Alexandria database"}, "ground_state": {"method": "r²SCAN+U", "program": "dft", "energy_above_hull_meV_per_atom": 98, "magnetic_order": "antiferromagnetic"}, "notes_on_the_results": {"notes": ["They are fitted to E = −Σ J e·e over pairs of unit vectors, so a positive J favours parallel spins. There are 7 couplings, out to 7.2 Å, which take in those of longer bonds. Of the couplings, 4 are too small to tell from none, and taken as none. The fit has no separate term for one bond within that reach, at 6.49 Å, so its coupling is either missing or taken in by others. The fit misses the energies by 0.03 meV per spin, where those energies span 5.1 meV per spin.", "All of one atom's couplings add up to: Ni +5.09 meV. In such a sum each counts as positive where it favours this order. In the model, parallel spins lie 5.1 meV per spin above this order, with the structure held.", "In the model this order is stable against every small turn, so no spiral, canting or other order lies lower."]}, "run_times": {"this_property": ["r²SCAN+U single point, 2 runs (14 atoms, 60 k-points, spin-polarised): 18 to 23 s each on 4 vCPUs (AMD EPYC).", "r²SCAN+U single point, 14 runs (28 atoms, spin-polarised): from 10 s to 28 s (both of those: 36 k-points) on 16 vCPUs (AMD EPYC), summing to 3.6 min.", "UppASD, classical Heisenberg Monte Carlo temperature scan with the model's ground state and spin waves (2 spins and 8 couplings per cell, supercells of some thousands of spins): 32 s on 16 vCPUs (AMD EPYC).", "Together these used 70 vCPU-minutes."]}}